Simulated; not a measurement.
{"formula": "K2CuNbS4", "space_group": "Fddd", "property": "an insulator's quasiparticle gap, as photoemission measures it", "method": {"name": "G₀W₀, starting from the crystal as relaxed in r²SCAN+rVV10", "program": "dft", "settings": {"start": "HSE06"}, "as_run": ["G₀W₀ from HSE06, by the DFT code, on the structure that r²SCAN+rVV10 relaxed in the DFT code, with the screening's full dependence on frequency and without spin–orbit coupling or phonons."], "by_quantity": ["band gap, least direct gap: G₀W₀ from HSE06"], "in_general": "One step of many-body perturbation theory corrects a starting functional's band edges for screened exchange and correlation. Excitons, phonons and spin–orbit coupling, which usually lower absorption edges, are left out. Started from r²SCAN it averaged 0.1 eV above 24 simple solids' measured gaps, and started from HSE06 0.3, scattering by 0.2. Those tests extrapolated the basis, where this calculation takes the DFT code's correction for it, and their errors needn't hold where compact d or f levels form a band edge. The DFT code calculates the quasiparticle levels. Our own scripts extrapolate them in k-points, apply the DFT code's correction for the incomplete basis, interpolate the corrections onto the crystal's denser bands, and for heavy atoms may estimate spin–orbit coupling from its effect in r²SCAN."}, "notes": ["G₀W₀ from HSE06, by the DFT code, on the structure that r²SCAN+rVV10 relaxed in the DFT code, with the screening's full dependence on frequency and without spin–orbit coupling or phonons."], "caution": "Some of these results are doubtful; see the notes after them.", "values": {"band_gap_by_G₀W₀_from_HSE06_in_eV": 3.72, "least_direct_gap_by_G₀W₀_from_HSE06_in_eV": 3.94, "excess_of_the_least_direct_gap_over_the_band_gap_by_G₀W₀_from_HSE06_in_eV": 0.22}, "structure": {"origin_choice": 2, "cell": {"a": 5.525, "b": 12.969, "c": 22.868}, "sites": [["K", "16g", 0.125, 0.125, 0.446], ["Cu", "8a", 0.125, 0.125, 0.125], ["Nb", "8b", 0.125, 0.125, 0.625], ["S", "32h", 0.1196, 0.2732, 0.9313]], "relaxed_in": "r²SCAN+rVV10", "starting_structure": "a measured one from the Crystallography Open Database"}, "notes_on_the_results": {"notes": ["Band gap by G₀W₀: 3.72 eV, indirect, from a point near k = (0.47, 0, 0) to the zone-boundary point k = (0, 0, 1). The least direct gap is 3.94 eV, at a point near k = (0.47, 0, 0). Here k is in the reciprocal axes of the conventional cell.", "In HSE06, G₀W₀'s two edge states lie 2.99 eV apart. With bare exact exchange in place of HSE06's exchange and correlation they would lie 10.8 eV apart, so screening takes back 7.1 eV. The quasiparticles' weights Z are 0.76 at the top and 0.78 at the bottom.", "Convergence: 15 k-points, with the screening and the empty bands cut off at 100 eV, give an unconverged 3.61 eV between the final edge states. Extrapolating the mesh, from 9 and 15 points, changes that by +0.01 eV. The DFT code's own correction for the incomplete basis, taken from two further runs on that finer mesh, one without it and one with it and with the program's own choice of bands and screening cutoff, changes those states' separation by +0.11 eV. An edge lies between the mesh's points, where the correction is interpolated. The numerical error is about ±0.26 eV, mostly from the basis. That error's share from the basis isn't measured for this crystal, but is taken as 40% of the correction, and at least 0.25 eV.", "The compact d levels of Cu converge very slowly with the basis in GW, so where they form a band edge, the gap rests on the DFT code's correction for that basis, and may be off by a few tenths of an eV. Spin–orbit coupling changes r²SCAN's gap by under 0.02 eV."], "on_the_method": {"caveats": ["The compact d levels of Cu converge very slowly with the basis in GW, so where they form a band edge, the gap rests on the DFT code's correction for that basis, and may be off by a few tenths of an eV.", "An edge lies between the mesh's points, where the correction is interpolated. The numerical error is about ±0.26 eV, mostly from the basis. That error's share from the basis isn't measured for this crystal, but is taken as 40% of the correction, and at least 0.25 eV."], "uncertainty_of_the_calculation": {"band gap": "0.26 eV"}}}, "run_times": {"this_calculation": ["G₀W₀@HSE06 quasiparticle energies with their ground state, 2 runs (16 atoms, 1,004 bands, 100 eV screening cutoff): 37 s (15 k-points) and 53 s (9 k-points) on 16 vCPUs.", "G₀W₀@HSE06 quasiparticle energies without the basis correction, with their ground state (16 atoms, 15 k-points, 1,004 bands, 100 eV screening cutoff): 86 s on 16 vCPUs (Intel Xeon).", "G₀W₀@HSE06 quasiparticle energies with the basis correction, with their ground state (16 atoms, 15 k-points, 584 bands, 101 eV screening cutoff): 59 s on 16 vCPUs (Intel Xeon).", "r²SCAN+rVV10 single point with band energies (16 atoms, 20 k-points, bands at 5 k-points): 10 s on 4 vCPUs (Intel Xeon).", "r²SCAN single point (16 atoms, 20 k-points): 14 s on 4 vCPUs (Intel Xeon).", "r²SCAN single point (16 atoms, 160 k-points): 7 s on 16 vCPUs (AMD EPYC).", "r²SCAN single point with band energies (16 atoms, 20 k-points, bands at 44 k-points): 7 s on 16 vCPUs (AMD EPYC).", "r²SCAN single point with band energies, 3 runs (16 atoms, 20 k-points): from 7 s (bands at 3 k-points) to 12 s (bands at 27 k-points) on 4 vCPUs (Intel Xeon), summing to 27 s.", "r²SCAN+SOC single point with band energies (16 atoms, 20 k-points, with a search for the band edges over many further k-points): 22 s on 16 vCPUs (Intel Xeon).", "Together these used 76 vCPU-minutes."]}}